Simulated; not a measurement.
{"formula": "Mg8Au2Sn", "space_group": "Cm", "property": "electric field gradients and quadrupole couplings", "method": {"name": "r²SCAN", "program": "dft", "known_error": "These runs use's own PAW data, which differ from the ground state's."}, "notes": ["The gradients are for atoms at rest. Vzz is the tensor's principal value of largest size. A coupling is the size of eQVzz/h, for the isotope's tabulated quadrupole moment Q (Stone, IAEA, INDC(NDS)-0833, 2021). A site's number counts its element's sites in the structure's order.", "Spin–orbit coupling is left out, which can move the gradients at and beside Au and Sn. In our tests it moved some heavy elements' by next to nothing, and Bi's in Bi₂Se₃ by over half.", "The remaining notes are on the crystal's structure and ground state.", "The crystal's structure is within 0.1 Å of space group Imm2."], "caution": "Some of these results are doubtful; see the notes after them.", "values": {"sites": {"Mg1": {"Vzz_1e21_V_per_m2": 2.13, "asymmetry": 0.19, "isotope": "25Mg", "quadrupole_coupling_size_MHz": 10.3, "highest_NQR_line_MHz": 3.06}, "Mg2": {"Vzz_1e21_V_per_m2": -0.44, "asymmetry": 0.71, "isotope": "25Mg", "quadrupole_coupling_size_MHz": 2.13, "highest_NQR_line_MHz": 0.591}, "Mg3": {"Vzz_1e21_V_per_m2": 0.58, "asymmetry": 0.26, "isotope": "25Mg", "quadrupole_coupling_size_MHz": 2.78, "highest_NQR_line_MHz": 0.823}, "Mg4": {"Vzz_1e21_V_per_m2": 0.48, "asymmetry": 0.65, "isotope": "25Mg", "quadrupole_coupling_size_MHz": 2.29, "highest_NQR_line_MHz": 0.642}, "Mg5": {"Vzz_1e21_V_per_m2": 2.22, "asymmetry": 0.15, "isotope": "25Mg", "quadrupole_coupling_size_MHz": 10.7, "highest_NQR_line_MHz": 3.19}, "Mg6": {"Vzz_1e21_V_per_m2": -1.46, "asymmetry": 0.97, "isotope": "25Mg", "quadrupole_coupling_size_MHz": 7.01, "highest_NQR_line_MHz": 1.86}, "Mg7": {"Vzz_1e21_V_per_m2": -1.08, "asymmetry": 0.9, "isotope": "25Mg", "quadrupole_coupling_size_MHz": 5.19, "highest_NQR_line_MHz": 1.4}, "Mg8": {"Vzz_1e21_V_per_m2": -1.38, "asymmetry": 0.82, "isotope": "25Mg", "quadrupole_coupling_size_MHz": 6.65, "highest_NQR_line_MHz": 1.81}, "Au1": {"Vzz_1e21_V_per_m2": 7.61, "asymmetry": 0.63, "Vzz_axis": "at 43° to its shortest bond (to Mg)", "isotope": "197Au", "quadrupole_coupling_size_MHz": 101, "highest_NQR_line_MHz": 53.6}, "Au2": {"Vzz_1e21_V_per_m2": 7.83, "asymmetry": 0.48, "Vzz_axis": "at 46° to its shortest bond (to Mg)", "isotope": "197Au", "quadrupole_coupling_size_MHz": 104, "highest_NQR_line_MHz": 53.8}, "Sn": {"Vzz_1e21_V_per_m2": 3.33, "asymmetry": 0.38}}}, "structure": {"cell": {"a": 15.763, "b": 4.656, "c": 6.856, "beta": 115.48}, "sites": [["Mg", "2a", 0, 0, 0], ["Mg", "2a", 0.0425, 0, 0.5971], ["Mg", "2a", 0.2087, 0, 0.0834], ["Mg", "2a", 0.3732, 0, 0.9272], ["Mg", "2a", 0.4168, 0, 0.4111], ["Mg", "2a", 0.5921, 0, 0.2825], ["Mg", "2a", 0.7069, 0, 0.7947], ["Mg", "2a", 0.8281, 0, 0.5254], ["Au", "2a", 0.5445, 0, 0.8467], ["Au", "2a", 0.8679, 0, 0.1709], ["Sn", "2a", 0.2083, 0, 0.5037]], "relaxed_in": "r²SCAN", "starting_structure": "a calculated one from the Alexandria database"}, "ground_state": {"method": "r²SCAN", "program": "dft", "energy_above_hull_meV_per_atom": 74, "magnetic_order": "none"}, "notes_on_the_results": {"notes": ["At Au1, a coarser mesh of k-points changes the gradient by 9%.", "At Au2, a coarser mesh of k-points changes the gradient by 8%.", "By Löwdin's projections in the DFT code, Au1's d orbitals hold 9.81 electrons, and dxy + dx²−y² − (dxz + dyz)/2 − dz² is −0.02, with z along the axis of Vzz; Au2's d orbitals hold 9.81 electrons, and dxy + dx²−y² − (dxz + dyz)/2 − dz² is −0.02, with z along the axis of Vzz. These counts move charge from anions to cations, so they compare only between sites with like neighbours, and to about 0.03 electron. A positive imbalance makes Vzz more positive, but uneven p orbitals, which aren't counted, often outweigh it.", "The gradient at Au1 and Au2 is less sure than the known error says. Those of linear gold(I) were 11 to 38% too small, and those of square-planar gold(III) up to 1.9 mm/s off, most of all where the measured one is near zero.", "At Mg1, Mg2, Mg3, Mg4, Mg5, Mg6, Mg7, Mg8 and Sn, a coarser mesh of k-points may change the gradient by up to a quarter, or by 0.04 × 10²¹ V/m² where it is small.", "Where the asymmetry is near 1, Vzz's sign and axis say little.", "The remaining notes are on the crystal's structure and ground state.", "The crystal's relaxation began in space group P1 with 11 atoms in the primitive cell, and ended within 0.03 Å of the higher symmetry of space group Cm."]}, "run_times": {"this_property": ["r²SCAN single point with electric field gradients (11 atoms, 896 k-points): 4.6 min on 16 vCPUs (Intel Xeon).", "r²SCAN single point with electric field gradients on a coarser k-mesh as a check (11 atoms, 432 k-points): 70 s on 4 vCPUs (Intel Xeon).", "r²SCAN single point (11 atoms, 432 k-points): 42 s on 16 vCPUs (AMD EPYC).", "Together these used 90 vCPU-minutes."]}}